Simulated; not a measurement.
{"formula": "CaPd3F9", "space_group": "Cc", "property": "refractive index and optical absorption", "method": {"name": "r²SCAN by independent particles, moved to HSE06's gap, without excitons, local fields, phonons or spin–orbit coupling", "program": "dft", "known_error": "We have no test on magnets, and in our tests on 54 other crystals with direct gaps over 1.2 eV, it missed the refractive index measured below the gap by 3% on average."}, "notes": ["The onsets share the error of HSE06's gap. In our one test on a magnet of a 4d or 5d metal HSE06's gap was about 2 eV wider than the measured one, and in 44 magnetic insulators of 3d metals it missed by 0.7 eV on average.", "Coordinates of k are in the reciprocal axes of the conventional cell.", "The remaining notes are on the crystal's structure and ground state.", "r²SCAN can choose the wrong magnetic order, or give one to a crystal that really has none."], "caution": "Some of these results are doubtful; see the notes after them.", "structure": {"cell": {"a": 16.417, "b": 4.981, "c": 11.683, "beta": 128.84}, "sites": [["Ca", "4a", 0, 0.1899, 0], ["Pd", "4a", 0.1072, 0.2924, 0.4019], ["Pd", "4a", 0.2497, 0.0762, 0.2641], ["Pd", "4a", 0.3819, 0.2529, 0.1188], ["F", "4a", 0.018, 0.4317, 0.7207], ["F", "4a", 0.08, 0.4317, 0.5409], ["F", "4a", 0.1229, 0.094, 0.2497], ["F", "4a", 0.158, 0.05, 0.0494], ["F", "4a", 0.2498, 0.4564, 0.0197], ["F", "4a", 0.3409, 0.1093, 0.4777], ["F", "4a", 0.3758, 0.0866, 0.2737], ["F", "4a", 0.3915, 0.3848, 0.9704], ["F", "4a", 0.4708, 0.4536, 0.7975]], "relaxed_in": "r²SCAN", "starting_structure": "a calculated one from the Alexandria database"}, "values": {"refractive_index_at_long_wavelengths": 2.02, "electronic_permittivity": 4.08, "refractive_index_at_589_nm": 2.55, "refractive_index_at_589_nm_by_polarisation": {"at 12° from c": 2.16, "along b": 2.53, "at 51° from a": 2.9}, "birefringence_at_long_wavelengths": 0.274, "birefringence_at_589_nm": 0.736, "abbe_number": null, "onset_of_direct_absorption_at_1_per_μm_eV": 2.22, "onset_above_band_gap_eV": 0.02, "onset_of_direct_absorption_at_10_per_μm_eV": 2.25, "direct_absorption_at_589_nm_per_μm": 0, "efficiency_of_an_ideal_solar_cell_0.5_μm_thick_by_direct_absorption_percent": 17.9}, "ground_state": {"method": "r²SCAN", "program": "dft", "energy_above_hull_meV_per_atom": 98, "magnetic_order": "antiferromagnetic"}, "notes_on_the_results": {"notes": ["Every transition is moved up by 1.33 eV, which makes the least direct gap 2.22 eV, as in HSE06. The band gap in HSE06 is 2.20 eV, and without phonons nothing is absorbed between the two.", "The transition across r²SCAN's least direct gap, at a point near k = (0.07, 0.16, −0.4), is weak: its Kane energy 2|p|²/m is 0.04 eV, as a mean over polarisations. No transition at that point up to 3.0 eV higher has a mean Kane energy of 1 eV. But absorption is strong just above that gap, so the transition across the least direct gap doesn't describe the edge.", "The polarisations' onsets lie close together: their spread, from where one reaches 1 per μm to where all do, is 0.03 eV.", "Up to 9 eV, the mean ε₂, smoothed by 0.1 eV, has peaks of 5.8 at 2.7 eV and 3.0 at 7.2 eV.", "The mean index rises by 0.2732 from 656 to 486 nm, for an Abbe number of 5.7, which doesn't count, since the crystal absorbs at or near those wavelengths.", "Sunlight (AM1.5G) offers 10.5 mA/cm² above the band gap of 2.20 eV, of which a film 500 nm thick on a mirror, with no reflection at its front, absorbs 10.2. With only the radiative loss of a perfect absorber with that gap, a film's efficiency would be 17.9%. That is as uncertain as the absorption near the edge.", "The shift exceeds the gap that it corrects, so the strength of the absorption near the edge is uncertain. Where that absorption is strong, the index is uncertain too, even at long wavelengths. In a magnet one shift for all transitions is crude, and those within an ion's own shell, which colour many such crystals, are missing.", "The remaining notes are on the crystal's structure and ground state.", "The crystal's relaxation moved far from the starting structure.", "Without a U, the gap in r²SCAN of a compound with moments on an open d shell can be several times too narrow."]}, "run_times": {"this_property": ["HSE06 single point with band energies (26 atoms, 24 k-points, bands at 2 k-points, spin-polarised): 2.2 min on 16 vCPUs (AMD EPYC).", "r²SCAN single point with independent-particle optics (26 atoms, 120 k-points, 60-point k-mesh for the optics, 246 bands, k·p interpolation between the k-points, spin-polarised): 3.1 min on 16 vCPUs (AMD EPYC).", "r²SCAN single point with independent-particle optics (26 atoms, 120 k-points, 1 k-point for the optics, 74 empty bands, spin-polarised): 4.4 min on 16 vCPUs (AMD EPYC).", "Together these used 2.6 vCPU-hours."]}}